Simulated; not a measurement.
{"formula": "SrHfO3", "space_group": "Pnma", "property": "the gap and the moments in a hybrid functional", "method": {"name": "a hybrid functional, starting from the crystal as relaxed in r²SCAN", "program": "dft", "settings": {"hybrid": "PBE0"}, "run_in": "PBE0", "as_run": ["The DFT code calculated the crystal as relaxed in r²SCAN, with no atom moved, in PBE0, which has 25% exact exchange at every range, with the rest of exchange and correlation from PBE."], "in_general": "Bands and any moments are made self-consistent in the hybrid from the ground state's magnetic order, with atoms held and without spin–orbit coupling. The less a crystal screens, the more exact exchange it needs. In our tests against 125 nonmagnetic solids' measured gaps, HSE06 was mostly nearer where PBE0 gave under 5 eV, which averaged 0.5 too wide. PBE0 was nearer above. Beyond 6.5 eV both fell short. The DFT code gives the levels and the moments, and our own scripts find the band edges among them."}, "notes": ["The DFT code calculated the crystal as relaxed in r²SCAN, with no atom moved, in PBE0, which has 25% exact exchange at every range, with the rest of exchange and correlation from PBE."], "values": {"band_gap_by_PBE0_in_eV": 6.61}, "structure": {"cell": {"a": 5.798, "b": 8.164, "c": 5.768}, "sites": [["Sr", "4c", 0.0264, 0.25, 0.4943], ["Hf", "4a", 0, 0, 0], ["O", "4c", 0.4849, 0.25, 0.5694], ["O", "8d", 0.2176, 0.5365, 0.7175]], "relaxed_in": "r²SCAN", "starting_structure": "a calculated one from the Materials Project"}, "notes_on_the_results": {"notes": ["Band gap (PBE0): 6.61 eV, direct, at Γ. r²SCAN's own gap is 4.78 eV, and direct."]}, "run_times": {"this_calculation": ["PBE0 single point with band energies (20 atoms, 24 k-points, bands at 5 k-points): 36 s on 16 vCPUs (Intel Xeon)."]}}